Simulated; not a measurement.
{"formula": "Mg3IrPd2Sn3", "space_group": "P-62m", "property": "relaxed structure and formation energy", "method": {"name": "r²SCAN", "program": "dft", "known_error": "On alloys and other crystals with few anions or none in our tests, it missed measured formation enthalpies by 0.05 eV per atom and volumes by 1.5% on average. Its competing phases and elements may have used any of our builds. Put on one zero, their energies agreed within 0.13 meV per atom in nine of ten, but about one magnetic run in fifty ended in another state."}, "notes": ["A learned potential took the relaxation's first steps, and DFT finished it. No distortion of lower symmetry was looked for, except any that an order of spins or orbitals brings, so the crystal may be unstable against one.", "The values with spin–orbit coupling rest on a further run, with no atom moved. All the others leave it out.", "The hull is built from a list of measured and predicted phases of these elements, in the same method. Most of those were relaxed by a learned potential and then loosely by DFT, which in a few left the potential's cell as it was.", "In our tests the cohesive energies of 22 transition metals missed by 0.4 eV per atom on average, and a compound carries its elements' errors in proportion.", "The states at the Fermi level are averaged over about 0.1 eV.", "Our list of phases has no other structure of this formula, so none was compared.", "r²SCAN puts grey tin, the reference for Sn, about 0.1 eV per atom too far below white tin, the metal (against the real difference in Mehl et al., arXiv:2010.07168). So a metal's formation energy can be about 0.1 eV too high for each Sn atom, as our fit to measured intermetallics also finds, with a wide scatter. That changes its energy above the hull only where elemental Sn is a competing phase."], "structure": {"cell": {"a": 7.598, "c": 3.319}, "sites": [["Mg", "3f", 0.2757, 0, 0], ["Ir", "1b", 0, 0, 0.5], ["Pd", "2c", "1/3", "2/3", 0], ["Sn", "3g", 0.6291, 0, 0.5]], "relaxed_in": "r²SCAN", "before_relaxation": {"source": "a calculated one from the Alexandria database", "space_group": "P-62m", "cell": {"a": 7.636, "c": 3.376}, "sites": [["Mg", "3f", 0.2752, 0, 0], ["Ir", "1b", 0, 0, 0.5], ["Pd", "2c", "1/3", "2/3", 0], ["Sn", "3g", 0.6267, 0, 0.5]]}}, "values": {"formation_energy_eV_per_atom": -0.419, "energy_above_hull_meV_per_atom": 99, "cohesive_energy_eV_per_atom": 3.78, "band_gap_eV": 0.0, "states_at_fermi_level_per_eV_per_atom": 0.31, "unenhanced_sommerfeld_coefficient_mJ_per_K2_per_mol_of_atoms": 0.73, "density_g_per_cm3": 8.35, "volume_Å3_per_atom": 18.44, "magnetic_order": "none", "formation_energy_with_spin_orbit_eV_per_atom": -0.41, "band_gap_with_spin_orbit_eV": 0.0, "states_at_fermi_level_with_spin_orbit_per_eV_per_atom": 0.34, "dimensions_of_bonding": 3, "is_polar": false, "nearest_neighbours_Å": {"Mg–Ir": 2.67, "Mg–Pd": 2.78, "Ir–Sn": 2.82}, "neighbours": {"Mg": "2 Ir at 2.67 Å, 2 Pd at 2.78 Å, 6 Sn (4 at 3.03 and 2 at 3.16 Å) and 2 Mg at 3.32 Å", "Ir": "6 Mg at 2.67 Å and 3 Sn at 2.82 Å", "Pd": "3 Mg at 2.78 Å, 6 Sn at 2.92 Å and 2 Pd at 3.32 Å", "Sn": "1 Ir at 2.82 Å, 4 Pd at 2.92 Å, 6 Mg (4 at 3.03 and 2 at 3.16 Å) and 2 Sn at 3.32 Å"}, "shortest_distances_of_other_pairs_Å": {"Ir–Ir": 3.32}, "lowest_mixture_of_other_formulas": [{"formula": "Mg2Pd3Sn2", "space_group": "R3m", "share_of_atoms": 0.389, "formation_energy_eV_per_atom": -0.64, "structure_is_from": "OQMD"}, {"formula": "MgIrSn2", "space_group": "Cmcm", "share_of_atoms": 0.222, "formation_energy_eV_per_atom": -0.346, "structure_is_by_analogy": true}, {"formula": "Mg2IrSn", "space_group": "P6_3/mmc", "share_of_atoms": 0.222, "formation_energy_eV_per_atom": -0.452, "structure_is_from": "OQMD"}, {"formula": "MgPdSn", "space_group": "F-43m", "share_of_atoms": 0.167, "formation_energy_eV_per_atom": -0.55, "structure_is_from": "OQMD"}], "energy_above_that_mixture_meV_per_atom": 99}, "notes_on_the_results": {"notes": ["The formation energy is relative to hcp Mg, fcc Ir, fcc Pd (ferromagnetic in r²SCAN, unlike the real metal; the moments lower that metal by about 10 meV per Pd atom) and grey Sn.", "No lower state came from starting with parallel spins."]}, "run_times": {"relaxation_and_ground_state": ["The learned potential PET-MAD, first guess at the structure, which DFT may not use (9 atoms): 13 s on 4 vCPUs (AMD EPYC).", "r²SCAN single point, 5 runs (9 atoms): from 15 s (63 k-points, spin-polarised) to 38 s (275 k-points, spin-polarised, light settings) on 4 vCPUs (Intel Xeon), summing to 2.1 min.", "r²SCAN relaxation (9 atoms, 275 k-points, 5 steps): 30 s on 4 vCPUs (Intel Xeon).", "r²SCAN relaxation (9 atoms, 735 k-points, 5 steps): 12 s on 16 vCPUs (AMD EPYC).", "r²SCAN single point with band energies (9 atoms, 324 k-points, bands at 144 k-points): 11 s on 16 vCPUs (AMD EPYC).", "r²SCAN single point with density of states (9 atoms, 144 k-points, 1,152-point k-mesh for the density of states): 32 s on 4 vCPUs (Intel Xeon).", "r²SCAN+SOC single point with density of states (9 atoms, 144 k-points, 1,152-point k-mesh for the density of states): 14 s on 16 vCPUs (AMD EPYC).", "Together these used 23 vCPU-minutes."]}}